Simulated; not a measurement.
{"formula": "Ga2Si2O7", "space_group": "C2/m", "property": "electronic permittivity and Born charges", "method": {"name": "HSE06 perturbation theory, with the ions held, on the structure from r²SCAN", "program": "dft", "known_error": "In our tests of HSE06 on 19 crystals without moments, the electronic permittivity was typically 2% from the measured one, and at worst 35% too low."}, "notes": ["The indices and the reflectance, at normal incidence, hold well below the gap and above the vibrations, and the polarisability is by Clausius and Mossotti's relation. A single permittivity is a mean over directions, and the single index and the reflectance follow from the mean electronic permittivity. The principal indices are listed lowest first, and the birefringence is their spread.", "Tensors have x along a and y in the plane of a and b, and a Born tensor is that of the atom at its site's listed position, with a row for each direction of the field. An element's sites are numbered in the structure's order.", "The structure's stability wasn't tested in HSE06.", "The remaining notes are on the crystal's structure and ground state.", "The gap in r²SCAN is typically 20 to 30% too narrow, by our tests."], "structure": {"cell": {"a": 6.279, "b": 8.074, "c": 4.669, "beta": 105.13}, "sites": [["Ga", "4g", 0, 0.3111, 0], ["Si", "4i", 0.2248, 0, 0.4043], ["O", "2c", 0, 0, 0.5], ["O", "4i", 0.4077, 0, 0.7284], ["O", "8j", 0.2305, 0.1667, 0.2092]], "relaxed_in": "r²SCAN", "starting_structure": "a calculated one from the Alexandria database"}, "values": {"electronic_permittivity": 3.12, "refractive_index": 1.77, "principal_refractive_indices": [1.741, 1.758, 1.802], "birefringence": 0.061, "reflectance_below_the_gap": 0.077, "electronic_polarisability_Å3_per_formula_unit": 11.3, "electronic_permittivity_tensor": [[3.25, 0, 0], [0, 3.09, 0], [0, 0, 3.03]], "born_charges_e": [{"site": "Ga", "mean": 3.32, "tensor": [[3.53, 0, -0.05], [0, 3.38, 0], [0.04, 0, 3.04]]}, {"site": "Si", "mean": 3.55, "tensor": [[3.7, 0, -0.05], [0, 3.32, 0], [-0.2, 0, 3.63]]}, {"site": "O1", "mean": -1.93, "tensor": [[-3.13, 0, 0.57], [0, -1.21, 0], [0.56, 0, -1.45]]}, {"site": "O2", "mean": -2.04, "tensor": [[-1.8, 0, -0.35], [0, -1.86, 0], [-0.35, 0, -2.45]]}, {"site": "O3", "mean": -1.93, "tensor": [[-1.93, 0.13, 0.08], [0.13, -2.11, 0.59], [0.12, 0.6, -1.75]]}]}, "ground_state": {"method": "r²SCAN", "program": "dft", "energy_above_hull_meV_per_atom": 60, "magnetic_order": "none"}, "notes_on_the_results": {"notes": ["The remaining notes are on the crystal's structure and ground state.", "Another structure of this formula, one from Alexandria in space group P2_1/c, lies 28 meV per atom below the crystal."]}, "run_times": {"this_property": ["HSE06 single point (11 atoms, 3×3×3 k-mesh): 5 s on 16 vCPUs (AMD EPYC).", "HSE06 DFPT permittivity and Born charges with their ground state (11 atoms, 3×3×3 k-mesh, further k-points of its own for the field's response): 18 s on 16 vCPUs (AMD EPYC).", "Together these used 6.1 vCPU-minutes."]}}